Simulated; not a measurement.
{"material": "amorphous B₅₇Mg₁₉Al₁₈Si₆ oxide", "family": "silicate glasses and oxynitrides", "design": {"base": "B", "second": "Si", "second_percent": 6, "third": "Al", "third_percent": 18, "fourth": "Mg", "fourth_percent": 19, "nitrogen": 0}, "nominal_atomic_percent": {"Al": 7.39, "B": 23.41, "Mg": 7.8, "O": 58.93, "Si": 2.46}, "method": "One cell of this glass, which learned potentials quenched from the melt and DFT then relaxed. One cell's values scatter about the glass's. Springs kept the hot anions from pairing. So fast a quench leaves more disorder than a real glass has, and the composition may really crystallise or unmix. VASP then calculated the cells in r²SCAN+rVV10 at one k-point, without spin. A cell counts as relaxed if no force is over 0.15 eV/Å. A learned potential proposes how the ions follow a strain or a field, and directions in which it slides are pinned. That can leave one cell's modulus a fifth too high. The moduli are Voigt's averages, an upper bound. Neighbours are counted within 1.32 times the cation's usual distance to its three nearest anions, and their means are over the cations. The mean bond length averages each kind of bond's median. The formation energy is from the elements' crystals and molecules, whose runs had their own cutoff and k-meshes, with no correction. The electrons' responses are plain r²SCAN's. The spectrum is of independent electrons on a finer mesh, with the empty bands raised by HSE06's shift. Tauc's line is fitted where α is 30,000 to 200,000 per cm, and no gap is given where it ends well below the cells' lowest transitions. The index is at 633 nm, from ε∞ in a finite field, with that spectrum's dispersion.", "check_against_measurements": {"summary": "Against measurements on dense films and bulk glasses of oxides and oxynitrides, this method's mean error, and its root-mean-square error in a change, were: density 1% low and 5% (45 cases); Young's modulus 18% low and 21% (29 cases); index 1% high and 3% (34 cases); dielectric constant κ 3% low and 37% (76 cases); Tauc gap 13% low and 23% (31 cases, and 1 with no value). Over amorphous materials of all sorts, they were 1% high and 2% for 50 bond lengths, and 1% high and 13% for 53 coordination numbers. No formation energy or thermal conductivity was compared.", "properties": {"density": {"bar": "met", "least_change_taken_as_resolved": "12%"}, "Young's modulus": {"bar": "missed, with an error in a change of 21% (23% among films), against a bar of 11% and 64% for predicting no change", "least_change_taken_as_resolved": "26%"}, "refractive index": {"bar": "missed, with an error in a change of 4.1% among films, against a bar of 3.5% and 19% for predicting no change", "least_change_taken_as_resolved": "7%"}, "dielectric constant κ": {"bar": "missed, with an error in a change of 37% (45% among films), against a bar of 15% and 90% for predicting no change", "least_change_taken_as_resolved": "57%"}, "Tauc gap": {"bar": "missed, with an error in a change of 23%, against a bar of 9% and 39% for predicting no change", "least_change_taken_as_resolved": "26%"}, "mean bond length": {"bar": "missed, with an error in a change of 2.7% among films, against a bar of 2% and 22% for predicting no change", "least_change_taken_as_resolved": "4%"}, "mean coordination number": {"bar": "missed, with an error in a change of 13% (15% among films), against a bar of 10% and 69% for predicting no change", "least_change_taken_as_resolved": "17%"}}}, "atoms_in_the_cell": {"Al": 7, "B": 23, "Mg": 8, "O": 57, "Si": 2}, "density_g_per_cm3": 2.363, "youngs_modulus_gpa": 55.819, "mean_coordination": 3.75, "mean_bond_length_angstrom": 1.66, "formation_energy_ev_per_atom": -2.748, "bulk_modulus_gpa": 37.224, "shear_modulus_gpa": 22.326, "failures": [], "structure_from_the_learned_potential": {"cubic_cell_side_angstrom": 10.39, "positions_angstrom": {"Al": [[3.492, 3.9, 3.457], [8.217, 6.722, 7.568], [0.929, 0.21, 3.654], [1.975, 8.153, 1.585], [2.973, 4.918, 7.447], [0.932, 3.36, 3.778], [6.989, 2.434, 1.077]], "B": [[5.372, 4.824, 1.623], [7.474, 7.985, 9.818], [5.902, 2.282, 8.85], [9.343, 3.671, 9.807], [2.566, 1.645, 5.383], [4.035, 9.321, 3.077], [9.219, 8.937, 8.575], [10.08, 1.772, 7.941], [7.168, 8.534, 4.079], [7.339, 10.329, 2.278], [2.052, 0.305, 0.896], [3.866, 2.136, 7.483], [9.277, 5.117, 2.928], [5.514, 7.067, 0.339], [9.071, 1.475, 2.813], [8.969, 3.81, 5.031], [6.229, 7.034, 5.602], [2.171, 2.818, 1.126], [0.24, 5.651, 6.396], [5.003, 4.991, 5.279], [3.186, 6.569, 9.942], [0.626, 9.155, 10.209], [2.59, 8.258, 6.024]], "Mg": [[6.844, 3.573, 3.826], [5.095, 10.043, 5.725], [9.978, 8.284, 5.579], [9.591, 8.029, 2.706], [1.918, 10.189, 7.088], [1.635, 2.729, 9.099], [8.01, 5.4, 0.462], [0.801, 5.391, 0.934]], "O": [[4.135, 4.858, 2.083], [7.863, 3.156, 5.597], [0.953, 1.292, 7.886], [2.809, 7.385, 4.95], [2.457, 2.815, 4.776], [0.181, 8.533, 0.921], [3.646, 8.427, 2.252], [2.182, 4.981, 3.968], [6.68, 6.86, 6.836], [5.818, 2.535, 10.134], [1.334, 8.428, 6.541], [6.804, 9.252, 2.956], [4.863, 1.604, 8.195], [2.354, 2.849, 2.463], [5.862, 5.963, 4.808], [5.963, 5.829, 0.811], [9.053, 1.337, 7.167], [3.566, 9.058, 6.528], [1.204, 7.048, 2.763], [8.194, 9.096, 9.482], [6.459, 8.074, 0.308], [0.084, 9.327, 8.98], [6.285, 3.862, 1.97], [8.881, 6.131, 2.106], [6.662, 0.814, 5.983], [4.969, 3.84, 4.48], [0.321, 6.374, 5.147], [4.25, 5.166, 6.346], [2.104, 6.834, 0.355], [0.022, 4.425, 2.61], [10.235, 3.491, 5.191], [8.145, 2.44, 2.72], [8.516, 4.747, 4.059], [1.961, 9.666, 10.335], [1.344, 5.155, 6.946], [4.318, 7.322, 10.229], [3.524, 1.379, 6.37], [9.378, 5.634, 6.933], [8.28, 3.31, 0.176], [2.224, 1.57, 0.421], [9.998, 2.796, 8.92], [0.203, 9.136, 3.978], [6.121, 8.313, 5.007], [8.35, 7.978, 4.306], [9.809, 4.921, 9.985], [3.187, 5.727, 8.931], [4.309, 10.224, 3.892], [7.846, 6.748, 9.313], [1.739, 0.603, 5.16], [0.007, 1.689, 3.226], [3.103, 3.188, 7.89], [1.838, 3.817, 0.331], [9.027, 8.331, 7.381], [6.629, 0.739, 1.499], [8.728, 0.167, 2.493], [1.873, 10.285, 2.163], [6.964, 2.621, 8.024]], "Si": [[7.564, 1.891, 6.69], [1.682, 6.483, 4.211]]}}, "structure_relaxed_by_dft": {"cubic_cell_side_angstrom": 10.398, "positions_angstrom": {"Al": [[3.49, 3.903, 3.466], [8.226, 6.715, 7.582], [0.937, 0.196, 3.653], [1.974, 8.157, 1.596], [2.975, 4.931, 7.446], [0.937, 3.358, 3.783], [6.992, 2.446, 1.08]], "B": [[5.38, 4.83, 1.639], [7.471, 8.015, 9.822], [5.906, 2.287, 8.865], [9.35, 3.671, 9.819], [2.569, 1.641, 5.388], [4.039, 9.326, 3.089], [9.215, 8.951, 8.567], [10.103, 1.774, 7.946], [7.171, 8.543, 4.086], [7.34, 10.342, 2.277], [2.055, 0.312, 0.881], [3.876, 2.142, 7.486], [9.287, 5.119, 2.934], [5.526, 7.075, 0.355], [9.08, 1.473, 2.824], [8.974, 3.819, 5.042], [6.237, 7.034, 5.614], [2.17, 2.833, 1.12], [0.237, 5.639, 6.405], [5.007, 4.995, 5.281], [3.184, 6.574, 9.948], [0.626, 9.159, 10.212], [2.592, 8.267, 6.031]], "Mg": [[6.852, 3.565, 3.837], [5.108, 10.048, 5.735], [9.981, 8.293, 5.579], [9.608, 8.025, 2.707], [1.941, 10.202, 7.092], [1.642, 2.759, 9.093], [8.02, 5.417, 0.46], [0.797, 5.409, 0.937]], "O": [[4.139, 4.868, 2.096], [7.867, 3.16, 5.609], [0.974, 1.3, 7.886], [2.804, 7.39, 4.951], [2.459, 2.811, 4.773], [0.188, 8.543, 0.926], [3.637, 8.434, 2.265], [2.179, 4.978, 3.977], [6.693, 6.844, 6.844], [5.812, 2.563, 10.147], [1.331, 8.45, 6.541], [6.799, 9.275, 2.97], [4.872, 1.607, 8.201], [2.359, 2.858, 2.459], [5.869, 5.967, 4.806], [5.986, 5.843, 0.842], [9.073, 1.343, 7.166], [3.579, 9.062, 6.534], [1.203, 7.037, 2.759], [8.173, 9.13, 9.457], [6.461, 8.096, 0.316], [0.071, 9.332, 8.989], [6.291, 3.859, 1.985], [8.898, 6.138, 2.106], [6.678, 0.807, 5.986], [4.972, 3.835, 4.484], [0.319, 6.376, 5.156], [4.249, 5.18, 6.344], [2.101, 6.85, 0.355], [0.023, 4.423, 2.615], [10.245, 3.501, 5.195], [8.152, 2.438, 2.741], [8.52, 4.752, 4.065], [1.963, 9.681, 10.327], [1.342, 5.141, 6.954], [4.329, 7.307, 10.248], [3.529, 1.378, 6.376], [9.378, 5.62, 6.938], [8.285, 3.306, 0.182], [2.217, 1.583, 0.411], [10.01, 2.791, 8.935], [0.221, 9.121, 3.971], [6.13, 8.32, 5.027], [8.357, 7.982, 4.303], [9.81, 4.93, 9.999], [3.173, 5.743, 8.927], [4.313, 10.23, 3.905], [7.853, 6.771, 9.328], [1.744, 0.595, 5.158], [0.012, 1.681, 3.238], [3.122, 3.203, 7.89], [1.832, 3.837, 0.329], [9.032, 8.326, 7.379], [6.638, 0.749, 1.492], [8.735, 0.163, 2.492], [1.875, 10.299, 2.153], [6.978, 2.61, 8.036]], "Si": [[7.58, 1.89, 6.696], [1.679, 6.483, 4.215]]}}, "run_times": ["melt and quench on the learned potential PET-MAD-S 1.6 (with VASP's single points, to correct its pressure), 6 runs (97 to 102 atoms): 2,854 to 6,021 s each on 4 vCPUs (AMD EPYC, Intel Xeon).", "r²SCAN+rVV10 relaxation in VASP, 6 runs (97 to 102 atoms): 298 to 888 s each on 16 vCPUs (AMD EPYC, Intel Xeon).", "r²SCAN response to a field in VASP, 4 runs (98 to 102 atoms): 447 to 1,003 s each on 16 vCPUs (AMD EPYC, Intel Xeon).", "r²SCAN+rVV10 force constants in VASP, 4 runs (98 to 102 atoms): 419 to 661 s each on 16 vCPUs (AMD EPYC).", "r²SCAN+rVV10 elastic constants in VASP, 6 runs (97 to 102 atoms): 583 to 910 s each on 16 vCPUs (AMD EPYC, Intel Xeon).", "HSE06 levels in VASP, 4 runs (98 to 102 atoms): 121 to 185 s each on 16 vCPUs (AMD EPYC).", "r²SCAN optical spectrum in VASP, 4 runs (98 to 102 atoms): 320 to 532 s each on 16 vCPUs (AMD EPYC, Intel Xeon)."]}